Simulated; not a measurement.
{"title": "A matched pair for the selective deposition of Mo: MoO₂Cl₂, with BuSH as the inhibitor, on Mo(110) and on InGaZnO₄", "precursor": "MoO₂Cl₂ [dichlorodioxomolybdenum]", "inhibitor": "BuSH [butanethiol]", "co-reactant": "H₂ [hydrogen]", "series": ["Selective deposition: MoO₂Cl₂ [dichlorodioxomolybdenum], after BuSH [butanethiol], on two surfaces. The first is bare Mo(110), and the second is each member in turn"], "method": "Plane-wave PAW DFT, on periodic slabs. Learned potentials quenched any glass and proposed the poses and paths, and r²SCAN+rVV10 refined the lowest, so it gives the structures, bond lengths and charges. The other functionals' energies are single points on those structures, with hybrids only where the slab has a gap. A lower pose or path may exist, and only a few sorts of first reaction were searched. On a layer those were up to three sorts at what is left of the surface, and one attack on the inhibitor.", "known_errors": "Such calculations failed our test of whether they predict a measured selectivity. A kinetic rule, which we fixed beforehand, turned their energies into a call of growth on one surface, on the other, or with no selectivity. It was right for 22 of 50 published cases (44%), where always saying “no selectivity” is right for 25. Of the 25 selective cases it got 6 and had 3 backwards, and it called 9 of the other 25 selective. Where all the functionals agreed it was right for 19 of 38. On 24 further cases it got 11, as does that same guess. This tests the slabs, the energies and that rule together, and says nothing of any one energy's accuracy. The simpler comparisons of rates that are given here weren't tested themselves, and neither they nor the methods' agreement should be read as a forecast of whether or where a film grows. Each surface is one small, ideal patch, which is taken to stay as it is. A rate is that of the most reactive site that was found, however scarce, so a face with few such sites can seem as reactive as one with many. Steps, grain boundaries, dirt, later reactions, the precursor's decomposition in the gas and the growth of nuclei are left out, so a ratio of first steps' rates isn't a film's selectivity. This method's transition states missed our check against measurements: r²SCAN+rVV10 put 18 of 19, mostly of small molecules on silicon and metals, lower against the gas than experiments do, and was off by 0.38 eV on average (76% of their mean size, or 3.7 decades in a rate at 250 °C), and rev-vdW-DF2 by 0.30 eV (59%). A second check judged r²SCAN+rVV10's mean errors by pass marks that we fixed beforehand. Its measurements are mostly of small molecules, and its desorptions mostly of weakly bound ones, near 200 K. The 55 free-energy barriers to desorption from metals were 22% off, mostly too high, which passes, but is no better than guessing one value for all (rev-vdW-DF2 was 30% off, mostly too low, and misses). Without Au and Ag r²SCAN+rVV10's error is 32%, which would miss. The 31 on bare oxides and graphite were 18% off, which passes (rev-vdW-DF2 was 29% off, and misses). The 20 prefactors of desorption were 1.5 decades off, mostly too high, which only just passes, but is no better than guessing one value for all. The 16 free-energy barriers to a first reaction on metals were 26% off, mostly too low, which misses (rev-vdW-DF2 was 26% off, mostly too low, and misses). The 14 free-energy barriers to a layer's decomposition on metals were 51% off, mostly too high, which misses, and is no better than guessing one value for all (rev-vdW-DF2 was 50% off, and misses). The worst was four times too high, in a perfect layer that left its fragments no free site, and 3 more layers gave no value. The 10 chances that a precursor reacts at a collision were 4.2 decades off, too high in 8, which misses, and is no better than guessing one value for all (rev-vdW-DF2 was 4.0 decades off, too high in 8, and misses). About half of those references are our estimates from the dose that saturates a face, whereas the calculation is for its best site. The 12 chances that H₂ or CH₄ reacts at a collision with a metal were 1.6 decades off, too high in 12, which passes (rev-vdW-DF2 was 1.0 decades off, too high in 10, and passes). The 43 full layers' densities were 27% off, which misses. On metals the outcome was right for 42 of 43 molecules that react on heating, and 18 of 27 that leave whole, which misses. Another 5 of its slowest cases hadn't ended. No rate was checked for a precursor of Mo, Ru or Hf, on a native oxide, or for any precursor on a layer. The InGaZnO₄ slab isn't in its lowest form. The values here count from the slab as it was prepared, unless they say otherwise.", "definitions": "Energies are electronic ones, in eV, with no zero-point term. A binding energy, a top and a reaction energy count from the surface and the molecule apart, and are negative where they lie lower. A reaction's top is its highest saddle, or what stands in for one, and its products may lie higher still. Its barrier is that top above the whole molecule's bound state, as it's given. No barrier was searched between that state and the gas or a path's start, so the desorption barrier is taken as the binding's size. A reaction's values are those of the site where its path was followed, and its product may lie lower at another. A table of the fastest reaction's rates takes each method's own fastest at each temperature. But on a layer each reaction's way in from the gas was followed too, and gives the top where it's the harder step. A layer's loss counts from the intact layer, with any co-reactant apart. It's that of one of the better-held molecules, so a weaker one may go sooner, and the last ones later. A method that has no value for it is given r²SCAN+rVV10's in the fates. Those and the uptakes are a freshly dosed layer's, before any co-reactant. A star marks what is bound to the surface, and ·H a molecule or ligand that has taken up a hydrogen.", "rates": {"about": "Rates are by transition-state theory, from each named method's energies on r²SCAN+rVV10's structures, with a value for each temperature. The spread is the range of the methods' logarithms. rev-vdW-DF2 and optB88-vdW are close kin, so their agreement shows little. Gases are ideal, with their translation, rigid rotation, symmetry number and spin. Calculated vibrations are r²SCAN+rVV10's harmonic ones, of the whole molecule and of the surface's light atoms that it engages. A small imaginary one counts as real, and any under 50 cm⁻¹ is raised to that. Vibrations from the clean face are r²SCAN+rVV10's harmonic ones for the same sort of state without the inhibitor, so they leave out any entropy that crowding takes. Estimated vibrations come from a rule of ours, which turns a gas's rigid motions into soft vibrations and is fitted to calculated ones, so their prefactors are only typical ones. On 919 calculated states, most of them outside that fit, it misses the free energy's thermal part by 12% on average (about 13-fold in a rate at 280 °C), and by far more with bulky ligands, so it's shifted to match a like calculated state where there is one. Every site is taken to cover 0.2 nm², to match the calculated one, to ignore its neighbours and to trap each molecule that strikes it while it's empty. Desorption follows from that by detailed balance. “At once” marks a constant over kT/h, about 10¹³ s⁻¹, where this theory fails and no spread is given. A reaction's rate is how fast an unreacted site is converted for good, if that were its only reaction. A product can fall back until its by-product leaves, or until a further step uses it up, which is assumed to take a second. Only the time that a site spends unreacted is counted, unless a reaction's note says otherwise, so a rate can exceed that step's. A reaction with no barrier, whose product lies below the bound molecule, is taken straight from the gas, with no wait as that molecule, so its rate is an upper limit. A layer's group that leaves as a molecule counts as lost only once it's in the gas. An H atom that splits off an arriving molecule on a metal is assumed not to return. The rate includes the wait for a molecule, so it can't exceed the collisions, and methods that all reach that limit may still differ on the barrier. Tunnelling, other conformers and a weakly bound molecule's free gliding are left out, so the spread isn't the whole error. These are single steps on an ideal face, and not rates of growth.", "celsius": [250, 400, 550], "pressures_Pa": {"precursor": 10, "inhibitor": 100, "co-reactant": 100}}, "surfaces": {"Mo(110)": {"is": "bare Mo(110)", "work_function_eV": {"r²SCAN+rVV10": 4.74}}, "InGaZnO₄": {"is": "amorphous InGaZnO₄ with 6.9 OH per nm²", "note": "This is one patch of 1.2 nm² of one glass, whose sites differ from each other and from other patches'.", "slab's_band_edges_from_the_vacuum_eV": {"r²SCAN+rVV10": {"highest_filled": -5.87, "lowest_empty": -3.96}, "HSE06-D3(BJ)": {"highest_filled": -6.7, "lowest_empty": -3.64}}}}, "precursor_on_the_clean_surfaces": {"Mo(110)": {"cell": "1.12 nm², 64 atoms before the gas, 3×3 k-points and 540 eV", "doubts": ["Some of these results are doubtful; see the notes after them."], "whole_molecule": {"held_by": "4 bonds between its Mo and the face's Mo, 4 bonds between its O and the face's Mo and 5 bonds between its Cl and the face's Mo", "shortest_distances_Å": {"its Mo to the face's Mo": 2.39, "its O to the face's Mo": 1.91, "its Cl to the face's Mo": 2.51}, "its_most_stretched_bond": "Mo–Cl, by 27%", "bader_charge_of_the_bound_molecule_e": -2.42, "binding_energy_eV": {"r²SCAN+rVV10": -5.06, "rev-vdW-DF2": -4.54, "optB88-vdW": -4.52, "spread": "0.54 eV (11%)"}, "vibrations": "calculated", "desorption": {"log10_prefactor_per_second_at_400_C": 17.6, "log10_rate_constant_per_second": {"r²SCAN+rVV10": [-30.1, -19.5, -12.7], "rev-vdW-DF2": [-25.1, -15.5, -9.5], "optB88-vdW": [-24.9, -15.4, -9.4], "spread": [5.2, 4.1, 3.3]}}}, "fastest_reaction_by_r²SCAN+rVV10_at_400_C": {"equation": "MoO₂Cl₂ → MoO₂Cl* + Cl*", "doubts": ["Some of these results are doubtful; see the notes after them."], "sort": "scission of its Mo–Cl bond", "bader_charge_of_the_gas's_atoms_at_its_end_e": -2.71, "reaction_energy_eV": {"r²SCAN+rVV10": -5.98, "rev-vdW-DF2": -5.35, "optB88-vdW": -5.3, "spread": "0.68 eV (11%)"}, "vibrations": "calculated", "notes_on_the_results": {"doubts": ["No barrier was found on the path to its product, so its rate is an upper limit.", "Its reaction energy is that of a lower form of the product, to which no way was calculated."]}}, "other_reactions": [{"equation": "MoO₂Cl₂ → MoOCl* + O* + Cl*, in which further bonds part too", "doubts": ["Some of these results are doubtful; see the notes after them."], "r²SCAN+rVV10": {"reaction_energy_eV": -6.15}, "notes_on_the_results": {"doubts": ["Another proposed path, which might be lower, came to nothing in DFT.", "One of its bonds parts where no saddle was located, so its saddle is that of another stage.", "Bonds other than its own changed too, and the energies include that."]}}], "notes_on_the_results": {"doubts": ["The bound molecule has a bond far longer than in the gas (Mo–Cl, by 27%), so it's only loosely called whole.", "The single point of the bound molecule has a force of 0.18 eV/Å, where the run that made its structure had 0.02. That run had no spin, and the single point has moments."]}}, "InGaZnO₄": {"cell": "1.16 nm², 105 atoms before the gas, 1×1 k-points and 540 eV", "doubts": ["Some of these results are doubtful; see the notes after them."], "whole_molecule": {"held_by": "2 bonds between its Mo and the face's O, 1 bond between its Cl and the face's Ga, 1 hydrogen bond between its O and the face's H and 1 hydrogen bond between its Cl and the face's H", "shortest_distances_Å": {"its Mo to the face's O": 2.0, "its Cl to the face's Ga": 2.28, "its O to the face's H": 1.82}, "its_most_stretched_bond": "Mo–Cl, by 22%", "bader_charge_of_the_bound_molecule_e": -0.16, "binding_energy_eV": {"r²SCAN+rVV10": -2.09, "rev-vdW-DF2": -1.61, "optB88-vdW": -1.85, "HSE06-D3(BJ)": -2.06, "ωB97M-V": -2.06, "spread": "0.48 eV (23%)"}, "vibrations": "calculated", "desorption": {"log10_prefactor_per_second_at_400_C": 19.1, "log10_rate_constant_per_second": {"r²SCAN+rVV10": [0.2, 4.4, 7.1], "rev-vdW-DF2": [4.8, 8.0, 10.0], "optB88-vdW": [2.5, 6.2, 8.5], "HSE06-D3(BJ)": [0.4, 4.6, 7.2], "ωB97M-V": [0.4, 4.6, 7.2], "spread": [4.6, 3.6, 2.9]}}}, "fastest_reaction_by_r²SCAN+rVV10_at_400_C": {"equation": "MoO₂Cl₂ → MoO₂Cl* + Cl*", "doubts": ["Some of these results are doubtful; see the notes after them."], "sort": "scission of its Mo–Cl bond", "bader_charge_of_the_gas's_atoms_at_its_end_e": -0.25, "reaction_energy_eV": {"r²SCAN+rVV10": -2.18, "rev-vdW-DF2": -1.93, "optB88-vdW": -2.21, "HSE06-D3(BJ)": -2.28, "ωB97M-V": -2.27, "spread": "0.35 eV (16%)"}, "vibrations": "calculated", "notes_on_the_results": {"doubts": ["No barrier was found on the path to its product. By r²SCAN+rVV10 at 400 °C its product mostly falls back, so its rate rests on the assumed further step, and would be higher if that is quicker."]}}, "other_reactions": [{"equation": "O–H* + MoO₂Cl₂ → O–MoOCl₂(OH)*", "doubts": ["Some of these results are doubtful; see the notes after them."], "r²SCAN+rVV10": {"reaction_energy_eV": -1.7}, "notes_on_the_results": {"doubts": ["At 400 °C its product mostly falls back.", "Its top is that of an earlier step, on the one way that DFT traced back from its path's start, and another way might be lower.", "Its reaction energy is that of a lower form of the product, to which no way was calculated."]}}], "notes_on_the_results": {"doubts": ["The bound molecule has a bond far longer than in the gas (Mo–Cl, by 22%), so it's only loosely called whole."]}}}, "inhibitor_on_the_clean_surfaces": {"Mo(110)": {"cell": "1.12 nm², 64 atoms before the gas, 3×3 k-points and 510 eV", "whole_molecule": {"held_by": "2 bonds between its S and the face's Mo", "shortest_distances_Å": {"its S to the face's Mo": 2.42}, "bader_charge_of_the_bound_molecule_e": -0.24, "binding_energy_eV": {"r²SCAN+rVV10": -2.05, "rev-vdW-DF2": -1.85, "optB88-vdW": -1.84, "spread": "0.21 eV (10%)"}, "vibrations": "calculated", "desorption": {"log10_prefactor_per_second_at_400_C": 17.8, "log10_rate_constant_per_second": {"r²SCAN+rVV10": [-0.9, 3.3, 5.9], "rev-vdW-DF2": [1.0, 4.8, 7.1], "optB88-vdW": [1.1, 4.9, 7.2], "spread": [2.0, 1.6, 1.3]}}}, "fastest_reaction_by_r²SCAN+rVV10_at_400_C": {"equation": "BuSH → C₄H₉S* + H*", "sort": "a reaction in which its S–H bond parts", "lengths_at_its_top_Å": {"S–H, parting": 1.41}, "bader_charge_of_the_gas's_atoms_at_its_end_e": -1.1, "reaction_energy_eV": {"r²SCAN+rVV10": -3.77, "rev-vdW-DF2": -3.44}, "vibrations": "calculated and estimated", "log10_prefactor_per_second_at_400_C": 12.4}, "other_reactions": [{"equation": "BuSH → SBu* + H*, by S–H scission", "r²SCAN+rVV10": {"reaction_energy_eV": -3.78}}, {"equation": "BuSH → C₄H₉S* + H*, by C–H scission", "r²SCAN+rVV10": {"reaction_energy_eV": -2.39}}]}, "InGaZnO₄": {"cell": "1.16 nm², 105 atoms before the gas, 1×1 k-points and 540 eV", "whole_molecule": {"held_by": "1 bond between its S and the face's Ga and 1 hydrogen bond between its H and the face's O", "shortest_distances_Å": {"its S to the face's Ga": 2.69, "its H to the face's O": 1.97}, "bader_charge_of_the_bound_molecule_e": 0.09, "binding_energy_eV": {"r²SCAN+rVV10": -1.01, "rev-vdW-DF2": -0.83, "optB88-vdW": -1.04, "HSE06-D3(BJ)": -0.98, "ωB97M-V": -0.94, "spread": "0.21 eV (21%)"}, "vibrations": "calculated", "desorption": {"log10_prefactor_per_second_at_400_C": 17.8, "log10_rate_constant_per_second": {"r²SCAN+rVV10": [9.4, 11.3, 12.4], "rev-vdW-DF2": [11.0, 12.6, "at once"], "optB88-vdW": [9.1, 11.0, 12.2], "HSE06-D3(BJ)": [9.6, 11.5, 12.6], "ωB97M-V": [10.0, 11.7, 12.8], "spread": [1.9, 1.6, null]}}}, "fastest_reaction_by_r²SCAN+rVV10_at_400_C": {"equation": "OH* + BuSH → SBu* + H₂O", "sort": "condensation of its S–H with the face's O–H group", "lengths_at_its_top_Å": {"S–H, parting": 1.7, "H–O, forming": 1.18, "Ga–S, forming": 2.49}, "desorption_barrier_of_the_by_product_eV": {"r²SCAN+rVV10": 0.36, "rev-vdW-DF2": 0.14, "optB88-vdW": 0.14, "HSE06-D3(BJ)": 0.22, "ωB97M-V": 0.28, "spread": "0.22 eV (61%)"}, "vibrations": "calculated", "log10_prefactor_per_second_at_400_C": 12.6}, "other_reactions": [{"equation": "BuSH → SBu* + H*, by S–H scission", "r²SCAN+rVV10": {"reaction_energy_eV": -1.76}, "notes_on_the_results": {"doubts": ["At 400 °C its product mostly falls back.", "A path with a saddle 0.31 eV lower was passed over, for its poorer product or its other stages."]}}]}}, "inhibitor_layers": {"Mo(110)": {"form": "a layer of C₄H₉S from BuSH, held by S–Mo bonds (BuSH → C₄H₉S* + ½ H₂)", "molecules_in_the_cell": 9, "molecules_per_nm2": 5.9, "height_Å": 7.8, "bonds_to_the_face": {"S–Mo": {"for_each_molecule": 3.0, "mean_Å": 2.52}}, "share_of_the_face_hidden_from_above": 1.0, "widest_opening_from_above_Å": 0.0, "widest_opening_with_one_missing_Å": 0.5, "energy_of_adding_the_first_eV": {"r²SCAN+rVV10": -3.02, "rev-vdW-DF2": -2.81, "optB88-vdW": -2.8, "spread": "0.22 eV (7%)"}, "loss_by_heat": {"equation": "C₄H₉S* → C₄H₉* + S*", "doubts": ["Some of these results are doubtful; see the notes after them."], "reaction_energy_eV": {"r²SCAN+rVV10": -0.21, "rev-vdW-DF2": -0.24, "optB88-vdW": -0.14, "spread": "0.10 eV (48%)"}, "vibrations": "calculated and estimated", "notes_on_the_results": {"doubts": ["By r²SCAN+rVV10 at 400 °C its product mostly falls back, so its rate of crossing is an upper limit on its decomposing by this path.", "In C₄H₉S* → C₄H₉* + S* nothing was followed to the gas. Its products were reached by no joined path, and may still lie far above their lowest places. So the molecule may decompose nearly as fast as it crosses that top.", "Its reaction energy is that of a lower form of the product, to which no way was calculated.", "The layer is crowded, in that its weakest molecule gains 0.7 eV less than a lone one in r²SCAN+rVV10. Any one molecule's loss can relieve that, so a fast loss may only thin the layer."]}}, "loss_by_H₂": {"equation": "C₄H₉S* + H₂ → BuSH + H*", "doubts": ["Some of these results are doubtful; see the notes after them."], "reaction_energy_with_the_by_product_in_the_gas_eV": {"r²SCAN+rVV10": 1.88, "rev-vdW-DF2": 1.78, "optB88-vdW": 2.0, "spread": "0.22 eV (12%)"}, "vibrations": "calculated", "log10_rate_per_molecule_per_second": {"r²SCAN+rVV10": [-10.2, -4.6, -2.1], "rev-vdW-DF2": [-7.8, -3.8, -1.6], "optB88-vdW": [-9.7, -5.4, -2.9], "spread": [2.4, 1.6, 1.3]}, "notes_on_the_results": {"doubts": ["Its saddle is that of one stage of the reaction, and wasn't joined to the reactants and the product, so a higher one may lie on the way.", "The saddle relaxes back to a split H₂, whose energy is known only in r²SCAN+rVV10. The other methods' rates shift that by their median difference in 35 like losses on this face.", "This is of H₂'s binding. No bound state of the whole molecule was found.", "The layer is crowded, in that its weakest molecule gains 0.7 eV less than a lone one in r²SCAN+rVV10. Any one molecule's loss can relieve that, so a fast loss may only thin the layer."]}}}, "InGaZnO₄": {"form": "a layer of C₄H₉S from BuSH, held by S–Ga bonds, in place of some of the face's OH (BuSH + OH* → C₄H₉S* + H₂O)", "molecules_in_the_cell": 6, "molecules_per_nm2": 5.2, "height_Å": 5.5, "bonds_to_the_face": {"S–Ga": {"for_each_molecule": 0.5, "mean_Å": 2.2}, "S–In": {"for_each_molecule": 0.3, "mean_Å": 2.65}, "S–Zn": {"for_each_molecule": 0.7, "mean_Å": 2.26}}, "share_of_the_face_hidden_from_above": 0.97, "widest_opening_from_above_Å": 1.3, "widest_opening_with_one_missing_Å": 1.9, "face's_protons_left_in_the_cell": {"O–H": 2}, "energy_of_adding_the_first_eV": {"r²SCAN+rVV10": -0.8, "rev-vdW-DF2": -0.75, "optB88-vdW": -0.9, "HSE06-D3(BJ)": -0.96, "spread": "0.21 eV (26%)"}, "loss_by_heat": {"equation": "C₄H₉S* + H* → BuSH", "doubts": ["Some of these results are doubtful; see the notes after them."], "reaction_energy_with_the_by_product_in_the_gas_eV": {"r²SCAN+rVV10": 2.04, "rev-vdW-DF2": 1.81, "optB88-vdW": 2.02, "HSE06-D3(BJ)": 2.21, "spread": "0.40 eV (20%)"}, "vibrations": "calculated", "notes_on_the_results": {"doubts": ["The step C₄H₉S* + H* → BuSH uses up a cell's 2 remaining acidic H, so by itself it can take at most 2 of its 6 molecules, and only thins the layer.", "The layer is crowded, in that its weakest molecule gains 0.8 eV less than a lone one in r²SCAN+rVV10. Any one molecule's loss can relieve that, so a fast loss may only thin the layer."]}}}}, "precursor_on_a_full_layer": {"InGaZnO₄": {"note": "These take the layer as given, though r²SCAN+rVV10 doesn't show it to stay at 400 or 550 °C.", "cell": "1.16 nm², with 177 atoms in the slab and its layer, 1×1 k-points and a cutoff of 540 eV", "doubts": ["Some of these results are doubtful; see the notes after them."], "not_searched": ["The clean face's reaction O–H* + MoO₂Cl₂ → O–MoOCl₂(OH)* wasn't searched here."], "whole_molecule": {"held_by": "no bond or hydrogen bond, going by distances", "shortest_distances_Å": {"its O to an inhibitor's H": 2.53}, "height_of_its_Mo_above_the_undisturbed_layer's_highest_heavy_atom_Å": 0.6, "bader_charge_of_the_bound_molecule_e": -0.01, "binding_energy_eV": {"r²SCAN+rVV10": -0.44, "rev-vdW-DF2": -0.36, "optB88-vdW": -0.55, "HSE06-D3(BJ)": -0.5, "spread": "0.19 eV (43%)"}, "vibrations": "estimated", "desorption": {"log10_rate_constant_per_second": {"r²SCAN+rVV10": ["at once", "at once", "at once"], "rev-vdW-DF2": ["at once", "at once", "at once"], "optB88-vdW": [12.5, "at once", "at once"], "HSE06-D3(BJ)": [12.9, "at once", "at once"]}}}, "other_reactions": [{"equation": "MoO₂Cl₂ → MoO₂Cl* + Cl*", "doubts": ["Some of these results are doubtful; see the notes after them."], "notes_on_the_results": {"doubts": ["At 400 °C its product mostly falls back.", "Its saddle wasn't followed down to the reactants and the products.", "Other bonds changed too, or an inhibitor was pushed up, and the energies include that."]}}], "notes_on_the_results": {"doubts": ["D3's coefficients for Mo switch near these structures, by a step of about 0.14 eV for each such atom, so HSE06-D3(BJ)'s values are less sure."]}}}, "precursor_on_a_layer_with_one_molecule_missing": {"Mo(110)": {"note": "These take the layer as given, though r²SCAN+rVV10 doesn't show it to stay at 250 or 400 or 550 °C.", "cell": "1.54 nm², with 200 atoms in the slab and its layer, 2×2 k-points and a cutoff of 540 eV", "doubts": ["Some of these results are doubtful; see the notes after them."], "not_searched": ["The products of scission of its Mo–Cl bond didn't keep their bonds as DFT relaxed them."], "whole_molecule": {"held_by": "the charge that it has traded with the surface, with no bond or hydrogen bond, going by distances", "shortest_distances_Å": {"its Mo to an inhibitor's H": 3.21}, "height_of_its_Mo_above_the_undisturbed_layer's_highest_heavy_atom_Å": 1.0, "bader_charge_of_the_bound_molecule_e": -0.6, "binding_energy_eV": {"r²SCAN+rVV10": -1.08, "rev-vdW-DF2": -0.75, "optB88-vdW": -0.92, "spread": "0.33 eV (31%)"}, "vibrations": "estimated", "desorption": {"log10_prefactor_per_second_at_400_C": 16.4, "log10_rate_constant_per_second": {"r²SCAN+rVV10": [7.4, 9.4, 10.7], "rev-vdW-DF2": [10.6, 11.9, 12.7], "optB88-vdW": [8.9, 10.6, 11.6], "spread": [3.2, 2.5, 2.0]}}}, "notes_on_the_results": {"doubts": ["The whole precursor binds more strongly once it has entered between the inhibitors, which is listed as a reaction.", "The bound precursor is partly or wholly an ion, with no bond to the face or the layer. Such ions repel, so this binding holds only for about one to a cell, and doesn't show that they would fill the sites. No hybrid checked that transfer of charge, which semilocal functionals tend to overstate."]}}, "InGaZnO₄": {"note": "These take the layer as given, though r²SCAN+rVV10 doesn't show it to stay at 400 or 550 °C.", "cell": "1.16 nm², with 165 atoms in the slab and its layer, 1×1 k-points and a cutoff of 540 eV", "not_searched": ["The clean face's reaction O–H* + MoO₂Cl₂ → O–MoOCl₂(OH)* wasn't searched here."], "whole_molecule": {"held_by": "bonding of its Mo to an inhibitor's S", "shortest_distances_Å": {"its Mo to an inhibitor's S": 2.52}, "height_of_its_Mo_above_the_undisturbed_layer's_highest_heavy_atom_Å": -2.2, "bader_charge_of_the_bound_molecule_e": -0.32, "binding_energy_eV": {"r²SCAN+rVV10": -0.7, "optB88-vdW": -0.65, "HSE06-D3(BJ)": -0.79}, "vibrations": "estimated", "desorption": {"log10_prefactor_per_second_at_400_C": 17.0, "log10_rate_constant_per_second": {"r²SCAN+rVV10": [11.5, 12.7, "at once"], "rev-vdW-DF2": ["at once", "at once", "at once"], "optB88-vdW": [12.0, 13.1, "at once"], "HSE06-D3(BJ)": [10.7, 12.1, 13.0]}}}}}, "comparison": {"about": "These are calculated steps on ideal slabs, and no forecast of whether or where a film grows, even where the methods agree. A rule that we built on such steps called 22 of 50 published cases of selective deposition rightly (44%), where always saying “no selectivity” gets 25. What follows comes from the same states as the rates above. The precursor's uptake is how often an empty site gains it for at least a second. Where the bound molecule stays that long, every collision is assumed to count, less any that a calculated saddle before that state turns back. Otherwise it's the collisions times the chance of its likeliest reaction that leaves its central atom there. It has a range where a product can fall back or carry that atom off, or where the whole molecule, if it ignored its neighbours, would fill most sites but leaves within a second, as the further step that uses that state up takes a second or no time. Where r²SCAN+rVV10 has a by-product leave within that second, its calculated exit is the further step, and gives no range. By our own criterion the inhibitor stays where a lone molecule takes the layer's form within 100 s at 100 Pa, and then can't return to the gas within a second. A form that loses an H to a metal, or an acidic one to a bare metallic nitride's N or a metal's adsorbed O (whose hop to the metal is assumed), stays instead unless it's over 0.2 eV uphill in free energy, with that H adsorbed or gone as H₂ at 0.1 Pa, and always where we lack the H's energy. The layer is then taken to be complete, unless heat removes one of its molecules, or takes one over the top of a scission on a metal (other than a β hydrogen's), within a second, which may only thin it, and the precursor then has no rate. Nor has it where a form that wouldn't last crosses such a top, or loses one of two fragments other than H, sooner than it returns to the gas. Otherwise, where no form stays the surface is taken to be clean, though a few molecules may still break there, and where only another form does, whose layer wasn't calculated, the precursor has no rate. A layer is full by our own cut-off on what a further molecule gains, and a missing molecule's site is as it was before the inhibitor came. Further bonds, cross-links and reactions of a molecule's leftover ligands are left out, and only a few sorts of loss were searched. A form that has given off a by-product is assumed not to return, though on a hydroxylated oxide it might, by taking a neighbouring OH's proton.", "the_inhibitor's_fate": {"Mo(110)": {"r²SCAN+rVV10": ["thins or decomposes", "thins or decomposes", "thins or decomposes"], "rev-vdW-DF2": ["thins or decomposes", "thins or decomposes", "thins or decomposes"], "optB88-vdW": ["thins or decomposes", "thins or decomposes", "thins or decomposes"]}, "InGaZnO₄": {"r²SCAN+rVV10": ["stays", "is thinned by heat", "thins or decomposes"], "rev-vdW-DF2": ["is thinned by heat", "is thinned by heat", "thins or decomposes"], "optB88-vdW": ["is thinned by heat", "is thinned by heat", "thins or decomposes"], "HSE06-D3(BJ)": ["stays", "is thinned by heat", "thins or decomposes"], "ωB97M-V": ["stays", "is thinned by heat", "thins or decomposes"]}}, "log10_of_the_precursor's_uptake_on_Mo(110)_over_that_on_InGaZnO₄": {"without the inhibitor": {"r²SCAN+rVV10": [0.0, "0.0 to 1.7", "0.0 to 4.4"], "rev-vdW-DF2": [0.2, "0.0 to 3.5", "0.0 to 5.9"], "optB88-vdW": [0.0, "0.0 to 1.5", "0.0 to 4.3"], "spread": [0.2, 2.0, 1.6]}}, "at_400_C": {"without the inhibitor": "By r²SCAN+rVV10, on Mo(110) the precursor binds by 5.1 eV and stays, and is assumed to be taken up at every collision, which is an upper limit, as any barrier on its way in is left out. On Mo(110) its bound state already has a bond far longer than in the gas, and so is partly reacted. On InGaZnO₄ the precursor is taken up by reacting (MoO₂Cl₂ → MoO₂Cl* + Cl*), at about 10^2 s⁻¹, or at about 10^4 s⁻¹ if that product, which can fall back, is used up at once. On InGaZnO₄ DFT didn't search for a barrier on the way to that path's start, so the rate may be too high. Its calculated uptake is left undecided between the two by all 3 methods. It's over 1 s⁻¹ on both by all 3 methods."}}, "run_times": {"about": "Measured hours of all the calculations that this pair draws on, most of which other records share. A card is a GPU.", "programs": ["dft", "dft", "PET-MAD-S 1.6.0", "dft-python", "simple-dftd3 1.7"], "r²SCAN+rVV10": {"core_hours": 2130.57}, "rev-vdW-DF2": {"core_hours": 274.25}, "optB88-vdW": {"core_hours": 315.07}, "HSE06-D3(BJ)": {"core_hours": 88.78}, "ωB97M-V": {"core_hours": 81.66}, "searches, and other runs": {"core_hours": 945.38, "card_hours": 0.37}}}